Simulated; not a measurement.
{"formula": "Gd5Fe2B6", "space_group": "R-3m", "property": "plasma frequency and Fermi velocity", "method": {"name": "r²SCAN", "program": "The DFT code and BoltzTraP2 26.3.1", "known_error": "In our tests on 28 metals, its plasma frequencies missed the measured ones by 13% in the median and were mostly too high, most of all in the magnets Fe and FeSn, at 1.7 and 2.6 times the measured."}, "notes": ["BoltzTraP2 interpolated the bands from 290 irreducible k-points. The sums over the Fermi surface are at 300 K, without spin–orbit coupling. The plasma frequency is Drude's, unscreened. All electrons are taken to have one mean free path λ, which isn't calculated. Correlations that make electrons heavier are left out.", "These are the figures of the magnetic order that is given, and can change much with that order.", "The remaining notes are on the crystal's structure and ground state.", "r²SCAN can give a metal moments that are too large, or that the real one lacks, and can choose the wrong order."], "values": {"plasma_frequency_eV": 1.81, "rms_fermi_velocity_1e5_m_per_s": 1.96, "resistivity_times_mean_free_path_1e-16_ohm_m2": 32.4, "lowest_plasma_frequency_eV": 1.77, "highest_plasma_frequency_eV": 1.82, "resistivity_times_mean_free_path_along_best_axis_1e-16_ohm_m2": 32.2, "resistivity_times_mean_free_path_along_worst_axis_1e-16_ohm_m2": 33.0, "spin_polarisation_of_current_percent": 28}, "structure": {"cell": {"a": 5.421, "c": 23.984}, "sites": [["Gd", "3a", 0, 0, 0], ["Gd", "6c", 0, 0, 0.2501], ["Gd", "6c", 0, 0, 0.4165], ["Fe", "6c", 0, 0, 0.1196], ["B", "18g", 0.333, 0, 0.5]], "relaxed_in": "r²SCAN", "starting_structure": "a calculated one from the Open Quantum Materials Database"}, "ground_state": {"method": "r²SCAN", "program": "dft", "energy_above_hull_meV_per_atom": 0, "magnetic_order": "ferrimagnetic"}, "notes_on_the_results": {"notes": ["The plasma frequency is 1.82 eV in the ab plane and 1.77 along c, with a root mean square of 1.81.", "The resistivity times λ is 32.2 × 10⁻¹⁶ Ω m² in the ab plane and 33.0 along c, with a harmonic mean of 32.4.", "The mean plasma frequency is 1.44 eV for the majority spin and 1.08 eV for the minority spin, which add in squares. In these sums the two spins have 0.27 and 0.23 states per eV and atom, with root-mean-square velocities of 2.14 and 1.74 × 10⁵ m/s. With one relaxation time, the current's spin polarisation is 28%, in favour of the majority spin."]}, "run_times": {"this_property": ["r²SCAN single point with band energies, 5 runs (13 atoms, 784 k-points, spin-polarised): from 26 s (bands at 48 k-points) to 72 s (bands at 320 k-points) on 16 vCPUs (AMD EPYC), summing to 4.2 min.", "BoltzTraP2, band interpolation and Boltzmann transport, 3 runs (13 atoms): from 3 s (9 bands, 48 irreducible k-points) to 5 s (8 bands, 290 irreducible k-points) on 4 vCPUs (Intel Xeon), summing to 11 s.", "Together these used 68 vCPU-minutes."]}}